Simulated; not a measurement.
{"formula": "KUSiO5", "space_group": "C2/c", "property": "band gap", "method": {"name": "HSE06, without phonons or spin–orbit coupling", "program": "dft", "known_error": "We have no test on such magnets, and in our tests on four magnetic dioxides of actinides HSE06 missed the measured gap by 0.3 eV on average."}, "notes": ["Spin–orbit coupling, which is left out, splits a partly filled f shell, and may change this gap markedly.", "Coordinates of k are in the reciprocal axes of the conventional cell.", "The remaining notes are on the crystal's structure and ground state.", "The ground state's moments on uranium are the spins alone, without the orbital moments that spin–orbit coupling brings. The real moments on uranium, and their order, may be quite different, or they may vanish.", "r²SCAN+U can choose the wrong magnetic order, or give one to a crystal that really has none."], "values": {"band_gap_eV": 3.94, "gap_type": "direct", "valence_top_at": "Γ", "conduction_bottom_at": "Γ", "least_direct_gap_eV": 3.94, "band_gap_with_spin_orbit_eV": null, "sizes_of_the_largest_moments_within_atomic_spheres_μB": {"U": 0.87}}, "structure": {"cell": {"a": 7.194, "b": 9.441, "c": 7.887, "beta": 115.3}, "sites": [["K", "4e", 0, 0.3375, 0.25], ["U", "4a", 0, 0, 0], ["Si", "4e", 0, 0.687, 0.25], ["O", "4e", 0, 0.0693, 0.25], ["O", "8f", 0.0836, 0.2117, 0.6271], ["O", "8f", 0.185, 0.4176, 0.8885]], "relaxed_in": "r²SCAN+U (U = 1 eV on uranium)", "starting_structure": "a calculated one from the Alexandria database"}, "ground_state": {"method": "r²SCAN+U", "program": "dft", "energy_above_hull_meV_per_atom": 42, "band_gap_eV": 2.6, "band_gap_with_spin_orbit_eV": 2.23, "magnetic_order": "antiferromagnetic"}, "notes_on_the_results": {"notes": ["The valence bands are as high at the zone-boundary point k = (0.5, 0.5, 0), to within 0.01 eV.", "HSE06 with spin–orbit coupling isn't set up here for magnets. The change that the coupling makes in r²SCAN+U would leave a gap of 3.58 eV, but what it does to this partly filled shell there needn't hold in HSE06."]}, "run_times": {"this_property": ["HSE06 single point with band energies, 2 runs (16 atoms, 30 k-points, spin-polarised): 4.2 min (bands at 9 k-points) and 4.8 min (bands at 7 k-points) on 16 vCPUs (Intel Xeon).", "PBEsol+U single point, 2 runs (16 atoms, 12 k-points, spin-polarised): 7 to 17 s each on 4 vCPUs (Intel Xeon).", "PBEsol+U search for the lowest filling of the orbitals (16 atoms, 12 k-points, spin-polarised, light settings): 22 s on 4 vCPUs (Intel Xeon).", "Together these used 2.5 vCPU-hours."]}}